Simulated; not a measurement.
{"formula": "Sr2BiV3O11", "space_group": "P-1", "property": "Seebeck coefficient against doping and temperature", "of": {"carriers": "holes"}, "method": {"name": "Boltzmann equation at a constant relaxation time, on HSE06's bands with spin–orbit coupling, as our own script fitted them to its levels and r²SCAN's", "program": "The DFT code and BoltzTraP2 26.3.1", "known_error": "In our only tests with gaps over 1 eV in r²SCAN, on three oxides and TiCoSb, whose gaps reach 2.2 eV, it fell short of all 14 measured coefficients, typically by a third. Our checks add no k-points between the lines that a note describes, so a value can occasionally be off by several times what they show, above all where many bands cross near an edge, as in a supercell."}, "notes": ["Each mass is that of one parabolic band with as many holes and the same conductivity or Seebeck coefficient.", "While one sign of carrier conducts, the coefficient depends on how the relaxation time changes with energy, and not on its length. The second set of values has scattering in proportion to the density of states, which in doped crystals missed measurements by more, nearly always falling short, and sometimes had the wrong sign.", "The highest power factor is sought among the dopings of 10¹⁷ to 10²¹ per cm³ that give the coefficient the carriers' own sign, and leave the Fermi level within 0.5 eV of the gap.", "Doping only moves the Fermi level in the static crystal's bands, which is crude at 10²¹ per cm³. Phonon drag and polarons are left out, and whether the crystal can be so doped or so heated isn't calculated."], "caution": "Some of these results are doubtful; see the notes after them.", "values": {"net_doping_per_cm3": [1e+18, 1e+19, 1e+20, 1e+21], "seebeck_coefficient_microvolt_per_K": {"300 K": [685, 487, 288, 88], "600 K": [720, 521, 322, 114], "900 K": [737, 539, 339, 133]}, "seebeck_coefficient_with_scattering_by_density_of_states_microvolt_per_K": {"300 K": [667, 469, 274, 93], "600 K": [723, 524, 326, 124], "900 K": [743, 545, 346, 142]}, "seebeck_coefficient_by_axis_microvolt_per_K": {"best conducting": {"300 K": [691, 492, 294, 89], "600 K": [716, 517, 318, 104], "900 K": [725, 527, 327, 114]}, "second": {"300 K": [653, 455, 257, 89], "600 K": [756, 557, 361, 185], "900 K": [804, 606, 408, 216]}, "third": {"300 K": [623, 425, 225, null], "600 K": [null, null, null, null], "900 K": [802, 604, 408, 232]}}, "conductivity_over_relaxation_time_1e18_per_ohm_m_s": {"300 K": [0.0038, 0.038, 0.37, 2.9], "600 K": [0.0025, 0.025, 0.24, 2.0], "900 K": [0.0018, 0.018, 0.18, 1.5]}, "conductivity_over_relaxation_time_by_axis_1e18_per_ohm_m_s": {"best conducting": {"300 K": [0.01, 0.1, 0.98, 7.9], "600 K": [0.0066, 0.066, 0.64, 5.2], "900 K": [0.0046, 0.046, 0.45, 3.7]}, "second": {"300 K": [0.0012, 0.012, 0.11, 0.63], "600 K": [0.00076, 0.0075, 0.074, 0.65], "900 K": [0.00071, 0.0071, 0.071, 0.69]}, "third": {"300 K": [0.00027, 0.0027, 0.024, null], "600 K": [null, null, null, null], "900 K": [0.00011, 0.0011, 0.011, 0.1]}}, "fermi_level_below_the_valence_band_top_eV": {"300 K": [-0.16, -0.1, -0.04, 0.04], "600 K": [-0.36, -0.24, -0.12, 0.02], "900 K": [-0.57, -0.39, -0.21, -0.01]}, "conductivity_mass_in_electron_masses": {"300 K": [7.4, 7.4, 7.6, 9.8], "600 K": [11, 11, 12, 14], "900 K": [15, 16, 16, 19]}, "seebeck_mass_in_electron_masses": {"300 K": [4.4, 4.4, 4.3, 3.1], "600 K": [2.9, 2.9, 2.8, 2.1], "900 K": [2.2, 2.2, 2.2, 1.7]}, "highest_power_factor_over_relaxation_time_1e10_W_per_m_K2_s": {"300 K": 4.0, "600 K": 3.6, "900 K": 3.2}, "doping_at_that_power_factor_per_cm3": {"300 K": 3e+20, "600 K": 4e+20, "900 K": 5e+20}, "seebeck_coefficient_at_that_power_factor_microvolt_per_K": {"300 K": 189, "600 K": 200, "900 K": 200}, "gap_of_these_bands_eV": 3.91}, "structure": {"cell": {"a": 6.984, "b": 7.009, "c": 10.225, "alpha": 98.87, "beta": 95.76, "gamma": 92.54}, "sites": [["Sr", "2i", 0.147, 0.2543, 0.4761], ["Sr", "2i", 0.1583, 0.6079, 0.8646], ["Bi", "2i", 0.3468, 0.076, 0.1406], ["V", "2i", 0.1392, 0.1114, 0.8351], ["V", "2i", 0.3423, 0.7634, 0.5391], ["V", "2i", 0.3683, 0.5769, 0.237], ["O", "2i", 0.0451, 0.0578, 0.2327], ["O", "2i", 0.084, 0.2584, 0.9726], ["O", "2i", 0.1634, 0.4655, 0.2633], ["O", "2i", 0.1861, 0.9139, 0.489], ["O", "2i", 0.2002, 0.2576, 0.7301], ["O", "2i", 0.1998, 0.6041, 0.5986], ["O", "2i", 0.3276, 0.7493, 0.1375], ["O", "2i", 0.3285, 0.9719, 0.8927], ["O", "2i", 0.4686, 0.1264, 0.3506], ["O", "2i", 0.4734, 0.6596, 0.4055], ["O", "2i", 0.4926, 0.4026, 0.1561]], "relaxed_in": "r²SCAN", "starting_structure": "a calculated one from the Materials Project"}, "ground_state": {"method": "r²SCAN", "program": "dft", "energy_above_hull_meV_per_atom": 0, "magnetic_order": "none"}, "notes_on_the_results": {"notes": ["The holes are so heavy that they may hop rather than move in bands, which the calculation assumes.", "The bands are r²SCAN's, corrected by a fit to HSE06's own levels at 36 k-points. Near the edges the fit misses a point that is left out of it by about 2 meV, on average.", "The bands have a gap of 3.91 eV, against a gap of 2.96 eV in r²SCAN with spin–orbit coupling.", "Within 0.3 eV of their top, the valence bands have maxima at the zone-boundary point k = (0, 0.5, −0.5) (one valley) and at the zone-boundary point k = (0, 0.5, −0.5) (one valley, 0.21 eV lower). Here k is in the reciprocal axes of the conventional cell. Valleys with a barrier of under 15 meV between them count as one. Where two bands cross, the interpolation can make the crossing look like a valley.", "The sums count the calculated bands' states within 1.2 eV of the band edges, with BoltzTraP2's limit on the Fermi function's argument (fd._FD_XMAX) set to 60. For the second set, our script finds the mean squared velocity at each energy in bins of 0.005 meV, on up to eight randomly shifted k-meshes.", "BoltzTraP2 interpolated the bands from 364 k-points that symmetry leaves distinct, and misses further points near the edges by about 1 meV. The crystal's lattice planes lie up to 10.0 Å apart, so each k-point near a band edge was put on a line of 12 across the zone, at right angles to those planes. As a check, the sums were repeated with lines of half as many, and with a Fourier series that is smoother from one line to the next, each time with other random shifts. That changes the given tables of Seebeck coefficients and conductivities by 1% or less, with a coefficient's size taken as at least 86 μV/K and at most 500. The values along an axis are null wherever it conducts under 2% as well as the best, since the fit's errors of a few meV can exceed the bands' own dispersion along it.", "The values without an axis are for grains of all orientations side by side. In so low a symmetry the axes are the conductivity's principal ones, which are found anew at each doping and temperature. It can conduct under 5% as well along the third as it does at best, so the coefficient there is of little use.", "The remaining notes are on the crystal's structure and ground state.", "Without spin–orbit coupling, a wide gap in r²SCAN of an oxide of Bi is typically within about 10% of the measured edge of absorption."]}, "run_times": {"this_property": ["r²SCAN+SOC single point with band energies, 5 runs (34 atoms, 24 k-points): from 42 s (bands at 38 k-points) to 2.1 min (bands at 39 k-points) on 16 vCPUs, summing to 7.2 min.", "Gaussian-process model of a hybrid's correction to the bands, 3 runs: 1 to 2 s each on 4 vCPUs (AMD EPYC), summing to 4 s.", "HSE06+SOC single point with band energies, 5 runs (34 atoms, 8 k-points, bands at 6 k-points, light settings): 2.3 to 4.3 min each on 32 vCPUs (Intel Xeon), summing to 17 min.", "r²SCAN+SOC single point with band energies, 5 runs (34 atoms, 24 k-points): from 2.0 min (bands at 50 k-points) to 3.9 min (bands at 49 k-points) on 16 vCPUs (Intel Xeon), summing to 14 min.", "BoltzTraP2, band interpolation and Boltzmann transport, 3 runs (34 atoms, 22 bands): from 12 s (184 irreducible k-points) to 20 s (364 irreducible k-points) on 4 vCPUs (AMD EPYC), summing to 52 s.", "BoltzTraP2, band interpolation and search for valleys (34 atoms, 22 bands, 123 irreducible k-points): 2 s on 4 vCPUs (AMD EPYC).", "Together these used 15 vCPU-hours."]}}